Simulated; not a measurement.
{"formula": "Cu3PtO6", "space_group": "P1", "property": "plasma frequency and Fermi velocity", "method": {"name": "r²SCAN+U (U = 3 eV on Cu)", "program": "The DFT code and BoltzTraP2 26.3.1", "known_error": "In our tests on 28 metals, its plasma frequencies missed the measured ones by 13% in the median and were mostly too high, most of all in the magnets Fe and FeSn, at 1.7 and 2.6 times the measured."}, "notes": ["BoltzTraP2 interpolated the bands from 1540 irreducible k-points. The sums over the Fermi surface are at 300 K, without spin–orbit coupling. The plasma frequency is Drude's, unscreened. All electrons are taken to have one mean free path λ, which isn't calculated. Correlations that make electrons heavier are left out.", "These figures depend on the U, and this method can leave a real Mott insulator metallic.", "These are the figures of the magnetic order that is given, and can change much with that order.", "The remaining notes are on the crystal's structure and ground state.", "r²SCAN+U can choose the wrong magnetic order, or give one to a crystal that really has none.", "With a U, an order of the d orbitals can distort a crystal far more than it really does."], "caution": "Some of these results are doubtful; see the notes after them.", "structure": {"cell": {"a": 4.984, "b": 5.082, "c": 5.289, "alpha": 62.71, "beta": 89.05, "gamma": 61.84}, "sites": [["Cu", "1a", 0, 0, 0], ["Cu", "1a", 0.2034, 0.591, 0.6034], ["Cu", "1a", 0.724, 0.5553, 0.1443], ["Pt", "1a", 0.5172, 0.9666, 0.5387], ["O", "1a", 0.1286, 0.0646, 0.3224], ["O", "1a", 0.2856, 0.1154, 0.8015], ["O", "1a", 0.4279, 0.4491, 0.3285], ["O", "1a", 0.591, 0.4959, 0.8108], ["O", "1a", 0.8067, 0.7837, 0.3171], ["O", "1a", 0.9111, 0.7759, 0.8218]], "relaxed_in": "r²SCAN+U (U = 3 eV on Cu)", "starting_structure": "a calculated one from the Alexandria database"}, "values": {"plasma_frequency_eV": 0.38, "rms_fermi_velocity_1e5_m_per_s": 0.79, "resistivity_times_mean_free_path_1e-16_ohm_m2": 288, "lowest_plasma_frequency_eV": 0.33, "highest_plasma_frequency_eV": 0.41, "resistivity_times_mean_free_path_along_best_axis_1e-16_ohm_m2": 259, "resistivity_times_mean_free_path_along_worst_axis_1e-16_ohm_m2": 354}, "ground_state": {"method": "r²SCAN+U", "program": "dft", "energy_above_hull_meV_per_atom": 102, "magnetic_order": "antiferromagnetic", "kind_of_order_is_decided_in_this_method": false}, "notes_on_the_results": {"notes": ["The plasma frequency is 0.41 eV at 11° from the normal to the ac plane, 0.40 at 7° from c and 0.33 at 12° from a, with a root mean square of 0.38. On their own k-mesh, these sums have 0.090 states per eV and atom at the Fermi level.", "The resistivity times λ is 259 × 10⁻¹⁶ Ω m² at 18° from the normal to the ab plane, 267 at 19° from b and 354 at 19° from the normal to the bc plane, with a harmonic mean of 288.", "In this method it has few carriers, whose number rests on a slight overlap of the bands, so these figures are only rough.", "The remaining notes are on the crystal's structure and ground state.", "The crystal's relaxation began in space group R3 with 10 atoms in the primitive cell, and didn't keep that symmetry.", "The magnetic order is undecided, since the lowest states are too close to rank with confidence.", "Against the structure on which the magnetic orders were first compared, the lowest one's relaxation strains the crystal by up to 4.9% and shifts atoms by up to 0.11 Å.", "The crystal comes out as a metal with its U, which suits insulators: a U favours moments, and an order of charges or orbitals that would open a gap can be missed.", "Spin–orbit coupling takes the ground state's density of states at the Fermi level from 0.15 to 0.22 per eV per atom."]}, "run_times": {"this_property": ["r²SCAN+U single point with band energies, 9 runs (20 atoms, 500 k-points, spin-polarised): from 2.3 min (bands at 203 k-points) to 4.1 min (bands at 385 k-points) on 16 vCPUs (AMD EPYC), summing to 28 min.", "BoltzTraP2, band interpolation and Boltzmann transport, 3 runs (20 atoms, 10 bands): from 6 s (203 irreducible k-points) to 15 s (1,540 irreducible k-points) on 4 vCPUs (AMD EPYC), summing to 28 s.", "Together these used 7.6 vCPU-hours."]}}